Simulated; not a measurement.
{"formula": "Bi25GaO39", "space_group": "P1", "property": "doping limits", "method": {"name": "r²SCAN supercells of the charged native defects, at one k-point, corrected for their size, and set against HSE06's band edges", "program": "VASP 6.6.1, with our DFT code for the band edges and the permittivity, and pydefect 0.10.1 for the correction", "known_error": "Where two crystals' limits differed by 0.75 eV or more, the one with the lower value had reached the higher measured carrier density in 26 of 26 p-type pairs, mostly against three oxides, and 36 of 47 n-type ones, and in wide gaps the limits can be too hopeful by 0.7 eV or more."}, "notes": ["The limits are from vacancies of Bi, Ga and O; interstitial Bi, Ga and O; the antisites O on Ga, O on Bi, Ga on O, Bi on O, Bi on Ga and Ga on Bi. Of the sites of Bi and O, only three each were calculated. Net charges are in brackets, with any spin. With its electrons paired, each is taken at its usual charges, or, if it has none, at growing charges of both signs, up to one that is too great for it, and beyond 4 only as far as its ions' full charges lead. Unpaired electrons are tried where one of those states has a level for them. A listed state needn't be the defect's stable one anywhere in the gap, and at a high charge may include carriers that the host traps beside it. The supercell has 130 atoms, and its images lie 10.2 Å apart. There, at one mean-value k-point, away from Γ, VASP relaxed 159 defect structures with PBEsol, and then, with r²SCAN, each defect's best at each charge that it held. A relaxation stops, often at its first step in the second functional, once it is predicted to gain under 4 meV more in the first or 8 meV in the second, and that gain is counted. One that runs out of steps may have up to 50 meV left. The size correction (after Kumagai and Oba) uses a static permittivity of 38 to 48 by axis.", "A limit is the Fermi level at which the first of these native defects costs nothing, and says nothing of whether a dopant dissolves or is shallow.", "But for a few atoms, the crystal's cell is nearly 2 copies of a smaller one. The smaller cell's bands and phonon branches are folded into this one's zone, so a gap may be direct, or a state or mode lie at Γ, only by that folding.", "The remaining notes are on the crystal's structure and ground state.", "With spin–orbit coupling a gap in r²SCAN is usually too narrow, so it needn't be nearer the real one than the gap without."], "caution": "Some of these results are doubtful; see the notes after them.", "values": {"host_band_gap_eV": 3.42, "p_type_limit_above_valence_band_eV": 1.07, "n_type_limit_below_conduction_band_eV": 0.92, "growth_for_these_limits": "the best for each doping"}, "structure": {"cell": {"a": 8.879, "b": 8.917, "c": 14.404, "alpha": 90.49, "beta": 90.35, "gamma": 109.78}, "sites": [["Bi", "1a", 0, 0, 0], ["Bi", "1a", -0.0093, 0.3274, 0.5182], ["Bi", "1a", 0.0312, 0.6745, 0.6737], ["Bi", "1a", 0.094, 0.6238, 0.9245], ["Bi", "1a", 0.1637, 0.8296, 0.1884], ["Bi", "1a", 0.2048, 0.1954, 0.3286], ["Bi", "1a", 0.2458, 0.0747, 0.5759], ["Bi", "1a", 0.2575, 0.734, 0.435], ["Bi", "1a", 0.2844, 0.4213, 0.7579], ["Bi", "1a", 0.3459, 0.0473, 0.8391], ["Bi", "1a", 0.3502, 0.3806, 0.0089], ["Bi", "1a", 0.4443, 0.594, 0.237], ["Bi", "1a", 0.4908, 0.8289, 0.6709], ["Bi", "1a", 0.4948, 0.4823, 0.5016], ["Bi", "1a", 0.5032, 0.8379, 0.0175], ["Bi", "1a", 0.5411, 0.1866, 0.167], ["Bi", "1a", 0.593, 0.1214, 0.4161], ["Bi", "1a", 0.6543, 0.3284, 0.6891], ["Bi", "1a", 0.7102, 0.6765, 0.8521], ["Bi", "1a", 0.7547, 0.257, 0.9379], ["Bi", "1a", 0.7982, 0.9295, 0.247], ["Bi", "1a", 0.8206, 0.867, 0.5095], ["Bi", "1a", 0.8438, 0.5477, 0.3373], ["Bi", "1a", 0.9154, 0.0828, 0.7451], ["Bi", "1a", 0.9961, 0.3606, 0.1574], ["Ga", "1a", 0.7668, 0.6047, 0.0902], ["O", "1a", 0.0086, 0.1058, 0.2107], ["O", "1a", 0.0166, 0.6088, 0.4567], ["O", "1a", 0.09, 0.3192, 0.0326], ["O", "1a", 0.1558, 1.0021, 0.7067], ["O", "1a", 0.1846, 0.6669, 0.7815], ["O", "1a", 0.1971, 0.1494, 0.9042], ["O", "1a", 0.211, 0.6635, 0.2725], ["O", "1a", 0.2583, 0.7239, 0.5929], ["O", "1a", 0.2652, 0.8326, 0.9738], ["O", "1a", 0.274, 0.3154, 0.5927], ["O", "1a", 0.2945, 0.357, 0.2209], ["O", "1a", 0.3094, 0.035, 0.2794], ["O", "1a", 0.3195, 0.5284, 0.4202], ["O", "1a", 0.3334, 0.5278, 0.9015], ["O", "1a", 0.3853, 0.6059, 0.0924], ["O", "1a", 0.4484, 0.2858, 0.4044], ["O", "1a", 0.4572, 0.2952, 0.7886], ["O", "1a", 0.4773, 0.9274, 0.148], ["O", "1a", 0.4813, 0.0995, 0.604], ["O", "1a", 0.4893, 0.5909, 0.7082], ["O", "1a", 0.52, 0.1123, 0.9623], ["O", "1a", 0.5749, 0.8025, 0.537], ["O", "1a", 0.652, 0.5077, 0.1947], ["O", "1a", 0.6656, 0.5053, 0.9823], ["O", "1a", 0.6897, 0.6434, 0.404], ["O", "1a", 0.688, 0.1842, 0.2799], ["O", "1a", 0.7022, 0.1613, 0.7723], ["O", "1a", 0.7578, 0.3299, 0.4711], ["O", "1a", 0.7689, 0.2241, 0.0926], ["O", "1a", 0.7829, 0.819, 0.0941], ["O", "1a", 0.7695, 0.8501, 0.7222], ["O", "1a", 0.8127, 0.5292, 0.7844], ["O", "1a", 0.8247, 0.0418, 0.919], ["O", "1a", 0.8202, 0.0214, 0.4028], ["O", "1a", 0.8837, 0.0989, 0.5922], ["O", "1a", 0.9582, 0.7959, 0.2854], ["O", "1a", 0.9575, 0.7942, 0.9038], ["O", "1a", 0.9662, 0.4203, 0.6475], ["O", "1a", 0.972, 0.5912, 0.0987]], "relaxed_in": "r²SCAN", "starting_structure": "a calculated one from the Materials Project"}, "ground_state": {"method": "r²SCAN", "program": "our DFT code", "energy_above_hull_meV_per_atom": 3, "magnetic_order": "none"}, "notes_on_the_results": {"notes": ["Aligned by the mean electrostatic potential, HSE06's valence-band top lies 0.49 eV below r²SCAN's, and its conduction-band bottom 0.19 eV above r²SCAN's, whose gap is 2.74 eV with the supercell's settings. These values leave out spin–orbit coupling, which narrows the ground state's gap by 0.26 eV. The chemical potentials are bounded by the crystal's competing phases, calculated in our DFT code with r²SCAN at 0 K, and by O₂ at 1000 K and 1 bar, with free energies from CODATA and the NIST-JANAF tables. Any lower form of its own formula is ignored. These energies put the crystal 3 meV per atom above its competing phases of other formulas, which is within the functional's error, so it is taken as level with them, which narrows the chemical potentials' range or fixes them.", "p-type limit: 1.07 eV, counted from the valence-band top into the gap. With the Fermi level there, the O vacancy (2+) costs nothing. This is with chemical potentials, counted from the elements at 0 K, of −1.56 eV for Bi, −3.65 eV for Ga and −1.10 eV for O, in equilibrium with O₂ gas at 1000 K and 1 bar, solid Bi₂O₃ from the Materials Project and solid Bi₂Ga₄O₉ from the Materials Project.", "In that growth, with the Fermi level at the valence-band top, the formation energies, in the order in which the donors would pin it, are −2.14 eV for the O vacancy (2+), −4.96 eV for Ga on O (5+), −1.60 eV for Bi on Ga (2+), −3.84 eV for Bi on O (5+), −2.87 eV for Ga on O (4+, spin 1/2), −2.14 eV for interstitial Bi (3+), −1.77 eV for interstitial Ga (3+), −1.70 eV for Bi on O (4+, spin 1/2), −0.34 eV for Bi on Ga (+, spin 1/2), −0.92 eV for Ga on O (3+), −0.40 eV for Bi on O (3+), 0.40 eV for interstitial Ga (2+, spin 1/2), 0.63 eV for interstitial Bi (2+, spin 1/2), 2.07 eV for O on Bi (3+), 2.27 eV for O on Ga (3+, spin 1), 2.20 eV for O on Bi (2+, spin 1/2), 2.33 eV for Bi on O (2+, spin 1/2), 2.49 eV for Ga on O (2+, spin 1/2), 3.08 eV for O on Ga (2+, spin 1/2), 2.31 eV for interstitial Ga (+), 2.95 eV for O on Bi (+, spin 1), 4.07 eV for O on Ga (+), 4.23 eV for Ga on O (+) and 4.51 eV for Bi on O (+). Around the O vacancy (2+), its nearest Ga (at first 1.87 Å away) moves about 0.75 Å outwards.", "n-type limit: 0.92 eV, counted from the conduction-band bottom into the gap. With the Fermi level there, interstitial O (2−) costs nothing. This is with chemical potentials, counted from the elements at 0 K, of 0.00 eV for Bi, −2.09 eV for Ga and −2.14 eV for O, in equilibrium with elemental Bi, solid Bi₂O₃ from the Materials Project and solid Bi₂Ga₄O₉ from the Materials Project.", "In that growth, with the Fermi level at the conduction-band bottom, the formation energies, in the order in which the acceptors would pin it, are −1.83 eV for interstitial O (2−), −4.35 eV for O on Bi (5−), −2.37 eV for the Bi vacancy (3−), −1.84 eV for the Ga vacancy (3−), −1.77 eV for O on Bi (4−, spin 1/2), −1.89 eV for O on Ga (5−), −0.71 eV for Ga on Bi (2−), 0.06 eV for O on Ga (4−, spin 1/2), 0.22 eV for the Bi vacancy (2−, spin 1/2), 0.33 eV for O on Bi (3−), 0.13 eV for interstitial O (−, spin 1/2), 0.22 eV for Ga on Bi (−, spin 1/2), 1.13 eV for O on Ga (3−), 1.76 eV for Bi on O (3−), 1.32 eV for the Ga vacancy (2−, spin 1/2), 3.08 eV for Ga on O (4−, spin 1/2), 2.94 eV for Ga on O (3−), 2.27 eV for O on Bi (2−, spin 1/2), 2.74 eV for Bi on O (2−, spin 1/2), 2.96 eV for O on Ga (2−, spin 1/2), 3.54 eV for Ga on O (2−, spin 1/2), 2.64 eV for Bi on O (−), 3.85 eV for Ga on O (−), 4.40 eV for O on Bi (−) and 5.27 eV for O on Ga (−). Where a defect costs more at a greater charge, by these energies it never takes that charge with the Fermi level in the gap. Interstitial O (2−) has 4 Bi at 2.21 to 2.67 Å.", "HSE06 often falls short in a gap this wide. DD-RSH-CAM, a hybrid whose exact exchange follows the crystal's screening in r²SCAN, puts the band edges 4.0 eV apart, by our DFT code and without spin–orbit coupling. In oxides that is often 0.5 eV or more too wide. With its edges in place of HSE06's, the same defects would give a p-type limit of 1.48 eV and an n-type limit of 1.12 eV. In our tests on four oxides and nitrides, published n-type limits lay within about 0.2 eV of DD-RSH-CAM's, and three p-type ones between the two hybrids'.", "Interstitial Bi (5+) and interstitial Bi (4+) are left out, since each doesn't hold that charge here, and takes electrons from the valence band or from distant atoms. Whether a defect holds a charge was tested only in PBEsol or r²SCAN, so a state that is left out might be held with the Fermi level between r²SCAN's band edge and HSE06's. A hole or an electron in a wide orbital that is made of a band's own states is taken to move with that band's edge from r²SCAN to HSE06. The formation energies above include that change, which is 0.49 eV for the Ga vacancy (2−, spin 1/2), 0.19 eV for Ga on O (4−, spin 1/2) and 0.19 eV for Bi on O (2−, spin 1/2).", "The remaining notes are on the crystal's structure and ground state.", "The ground state's band edges weren't searched for again with spin–orbit coupling, so its gap with that may be too wide.", "Without spin–orbit coupling, a wide gap in r²SCAN of an oxide of Bi is typically within about 10% of the measured edge of absorption."]}, "run_times": {"this_property": ["Our DFT code, r²SCAN single point (65 atoms, 12 k-points): 31 s on 16 vCPUs (AMD EPYC).", "Our DFT code, HSE06 single point with band energies (65 atoms, 6 k-points, bands at 1 k-point): 9.2 min on 32 vCPUs (AMD EPYC).", "Our DFT code, r²SCAN single point with band energies (65 atoms, 18 k-points, bands at 4 k-points): 32 s on 16 vCPUs (AMD EPYC).", "Our DFT code, r²SCAN DFPT Γ-point phonons, permittivity and Born charges with their ground state (65 atoms, 18 k-points, further k-points of its own for the field's response): 2.3 h on 16 vCPUs (AMD EPYC).", "pydefect, finite-size charge corrections, 212 runs: 2 to 5 s each on 4 vCPUs, summing to 13 min.", "Our DFT code, r²SCAN DFPT permittivity and Born charges with their ground state (65 atoms, 18 k-points, further k-points of its own for the field's response): 10 s on one H100 GPU.", "Our DFT code, RPA@r²SCAN dielectric matrix at one q-point with its ground state (65 atoms, 1 k-point, 4,476 empty bands, 100 eV screening cutoff): 7.5 min on 16 vCPUs (AMD EPYC).", "Our DFT code, DD-RSH-CAM single point (65 atoms, 6 k-points): 8.8 min on 32 vCPUs (AMD EPYC).", "Our DFT code, DD-RSH-CAM's screened stand-in single point with band energies (65 atoms, 6 k-points, bands at 1 k-point): 14 min on 32 vCPUs (AMD EPYC).", "Its runs, timed or not, include those on the perfect crystal, and any on an element, but not those behind its hull of competing phases."]}}